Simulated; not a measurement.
{"formula": "Ba2CaWN4", "space_group": "Fddd", "property": "barrier to an ion's migration", "of": {"ion": "Ca", "charge": 2, "mechanism": "vacancy", "path": "the easiest"}, "method": {"name": "r²SCAN in a supercell, on paths from nudged elastic bands in the learned potential PET-MAD", "program": "The DFT code, with UPET 0.3.1 and ASE 3.30 for the paths", "known_error": "For doubly charged ions in crystals without moments we have compared only four barriers with measurements, which plain r²SCAN missed by 0.1 to 0.3 eV, three of them too low."}, "notes": ["The barrier is the least energy, above the lowest form of one isolated vacancy, at which the hops that were found join into an endless path. The energy to make the vacancy, its binding to other defects, and zero-point motion are left out.", "The supercell has 64 atoms and repeats every 10.8 Å, with the crystal's lattice held. The vacancy is made by removing Ca²⁺, against a uniform background charge, so no polaron goes with it.", "The potential's own figures come from structures that the learned potential PET-MAD relaxed and DFT didn't. The potential was trained on r²SCAN, and has no notion of charge.", "The search follows a limited number of forms and hops, and can miss a lower path.", "Fixed settings of the search for hops, unless a run says otherwise: BFGS relaxes the defect's forms to 0.015 eV/Å or for 150 steps, whichever comes first. Each hop is first relaxed halfway along, in up to 5 of the roomiest ways past the atoms in between. Only hops that may bear on a barrier, and a few more, get a band, by one of those ways. Another way gets one only if its middle lies below that band's top, so a lower way can be missed. A band starts with 5 to 9 images between its ends, and has springs of 1 eV/Å² and the improved tangent. FIRE moves it to 0.3 eV/Å or for 25 steps, and then, with its top image climbing and looser limits for the others, to 0.04 eV/Å or for 80 steps. A band that passes a resting place is split there. A top image that hasn't settled is then moved on its own, by BFGS. A hop is given up if its ends relax to other places, if over 0.12 eV/Å is left on its top image, or if an atom jumps over 2.2 Å between images. In a larger cell BFGS relaxes each form and saddle to 0.01 eV/Å or for 110 steps, with a saddle kept from moving along its unstable mode, or along its band if none is found. It counts as lost there if its fastest atom's distance to one of its 4 nearest neighbours changes by over 0.3 Å. Any band still running 120 minutes into the search is stopped, and so is any relaxation at 180 minutes.", "Fixed settings of the denser bands in PET-MAD: up to 12 hops that still have no saddle, and may decide the easiest path or the barrier that was asked for, get such bands from two starts, and keep the lower. Those have 7 to 35 images between their ends, whatever number the run has set, and springs of 5 eV/Å². FIRE moves them whole for up to 250 steps, and only then do their top images climb, by BFGS. They are given up 220 minutes into the search, and in this potential the search's other two limits on time are 180 minutes longer than usual.", "Fixed settings of DFT's correction of a hop: it takes up to 10 quasi-Newton steps, which start from the potential's force constants and move no atom over 0.2 Å. They end once the next is predicted to change the energy by under 0.02 eV, or 0.06 after the last that is allowed, and that change is added. A saddle whose first forces reach 0.15 eV/Å (rms) is also tested by a step off it, if any step is left.", "The values leave out spin–orbit coupling.", "The remaining notes are on the crystal's structure and ground state.", "A real form can lie above another if it is made at high pressure or temperature. DFT can also misrank two forms, as r²SCAN puts rutile above anatase, and hcp Co above bcc.", "The gap in r²SCAN is typically 20 to 30% too narrow, by our tests."], "caution": "Some of these results are doubtful; see the notes after them.", "values": {"barrier_eV": 2.65, "path_crosses_the_crystal": "along ⟨110⟩, or along a like direction in a separate row", "hops_calculated_in_DFT": [{"between": "two Ca sites", "length_Å": 4.24, "saddle_above_the_lowest_form_eV": 2.65}], "neighbours_of_the_moving_ion": {"at_the_limiting_saddle": "2 N at 2.20 to 2.34 Å, 3 more N at 2.70 to 3.04 Å and 2 W at 3.05 to 3.14 Å", "nearest_other_atom_there": "Ba at 3.22 Å", "nearest_N_when_it_is_on_its_lattice_site": "6 at 2.42 to 2.80 Å"}, "by_the_learned_potential_alone": {"barrier_without_size_correction_eV": 2.62, "energies_along_the_limiting_hop_without_size_correction_eV": [0.0, 0.56, 1.4, 1.67, 2.21, 2.62, 2.23, 1.72, 1.0, 0.47, 0.0], "limiting_hop_bows_by_Å": 0.7}}, "structure": {"origin_choice": 2, "cell": {"a": 10.842, "b": 11.998, "c": 17.967}, "sites": [["Ba", "16e", 0.3049, 0.125, 0.125], ["Ba", "16g", 0.125, 0.125, 0.5133], ["Ca", "16g", 0.125, 0.125, 0.2859], ["W", "16f", 0.125, 0.3825, 0.125], ["N", "32h", 0.0147, 0.0261, 0.3828], ["N", "32h", 0.1163, 0.2919, 0.2093]], "relaxed_in": "r²SCAN", "starting_structure": "a measured one from the Crystallography Open Database"}, "ground_state": {"method": "r²SCAN", "program": "dft", "energy_above_hull_meV_per_atom": 12, "magnetic_order": "none"}, "notes_on_the_results": {"notes": ["The barrier isn't corrected for the strain between the defect and its periodic copies, which is often worth 0.1 eV. The potential's correction, from a cell of 256 atoms (16.2 Å), wasn't applied, since not every form and saddle could be followed into that cell. By a sum over point charges, the charge's interaction with its copies makes the barrier too high by about 0.7 eV divided by the static permittivity, which wasn't calculated.", "On the potential's vacancy and saddle, r²SCAN found forces of 0.12 eV/Å (rms). Relaxing them in r²SCAN moved atoms by up to 0.09 Å. That took 1 step for the vacancy and 1 step for the saddle.", "Of 4 candidate hops, the potential has a finished band for 2. The search dropped 1 of the 4 beforehand, for lying over about 5 eV halfway or for sliding to another resting place. With no correction for the cell's size, it has the limiting hop's top at 2.62 eV. The lowest hop that this calculation left to the potential is one of 6.04 Å along ⟨111⟩, with its top at 4.59 eV. Those with no finished band include one of 6.30 Å in the ac plane, whose roughly relaxed middle lies at 3.11 eV.", "Joining hops into one network in all three directions takes 3.79 eV, by a calculation that rests partly on structures which only the potential relaxed. The search tries no hop longer than 6.3 Å, and the 3.79 eV hop is nearly that long, so it may have missed a lower path. As the potential relaxes it, the path of the 3.79 eV hop bows 3.1 Å, so there may be other ways between its ends, which weren't followed.", "In the supercell the potential has 2.62 eV for the saddle that limits its own easiest path, and on the same structures, with no atom moved, a second potential, PET-OMat, has 2.54 eV.", "The remaining notes are on the crystal's structure and ground state.", "The crystal lies 12 meV per atom above another structure of this formula, one built by analogy with a form of Ba₂CaMoN₄, in space group Pbca."]}, "run_times": {"this_property": ["The learned potential PET-MAD, relaxations and nudged elastic bands for a vacancy's hops, then single points of the smaller cell in PET-OMat (63 atoms, at least 2 paths, minima and saddles relaxed again with 255 atoms): 12 min on 16 vCPUs (AMD EPYC).", "The learned potential PET-MAD, finite-difference Hessian to precondition DFT's steps, 2 runs (63 atoms): 57 to 60 s each on 4 vCPUs (AMD EPYC).", "r²SCAN single point, 4 runs (63 atoms, 1 k-point, charged cell): 20 to 23 s each on 4 vCPUs (AMD EPYC), summing to 88 s.", "Together these used 3.5 vCPU-hours."]}}